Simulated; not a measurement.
{"title": "Ligand's swap with surface hydrogen, on Si(100)-(2×1), with one H on each dimer atom: Zr(NMe₂)₄ swaps NMe₂ for the hydrogen of Si–H", "sort": "ligand's swap with surface hydrogen", "process": "Steps of this sort occur in area-selective deposition. These molecules and this surface are one of many combinations that were calculated for comparison, and need not be a working process.", "equation": "Si–H* + Zr(NMe₂)₄ → Si–NMe₂* + ZrH(NMe₂)₃", "notation": "A star marks what is bound to the surface. NMe₂ is dimethylamido.", "surface": "Si(100)-(2×1), with one H on each dimer atom", "molecules": ["Zr(NMe₂)₄, tetrakis(dimethylamido)zirconium (TDMAZ)"], "series": [{"series": "on several surfaces: Zr(NMe₂)₄ swaps NMe₂ for the hydrogen of X–H", "what_changes": "the surface", "here": "Si(100)-(2×1), with one H on each dimer atom"}, {"series": "on Si(100)-(2×1), with one H on each dimer atom: M(NMe₂)₄ swaps NMe₂ for the hydrogen of Si–H", "what_changes": "the central atom M", "here": "Zr"}, {"series": "on Si(100)-(2×1), with one H on each dimer atom: ZrL₄ swaps L for the hydrogen of Si–H", "what_changes": "the ligand L", "here": "NMe₂"}, {"series": "on Si(100)-(2×1), with one H on each dimer atom: a precursor of Zr swaps NMe₂ for the hydrogen of Si–H", "what_changes": "the rest of the precursor", "here": "Zr(NMe₂)₄"}], "method": {"slab": "The slab was cut from the bulk crystal, with 7 atomic layers and an H-capped back. The lowest 2 layers and their H are held. The cell has r²SCAN+rVV10's own lattice constants. This is the flat monohydride, whereas a wafer that was last cleaned in HF is rougher and richer in H. For this record DFT relaxed all but the 32 held atoms of the slab's 80 (Si₅₆H₂₄), in a periodic cell of 10.87 by 10.87 Å at 90° (1.18 nm²) that is 30 Å high. Any DFT that went into making the slab beforehand, as for its lattice constants, was done in our DFT code, another plane-wave PAW code.", "dft": "Plane-wave PAW DFT in VASP 6.6.1, with a cutoff of 500 eV, a 2×2 mesh of k-points shifted from Γ by 0.5 and 0.5 of a step, Gaussian smearing of 0.01 eV and a dipole correction. Each gas is one molecule in a box, at the same cutoff. The PAW datasets are VASP's C_GW_new, H_GW, N_GW_new, Si and Zr_sv_GW, whose projectors are applied in real space on slabs. Structures were converged on r²SCAN+rVV10's own forces, to 0.03 eV/Å unless a doubt says otherwise, by our optimiser, in which a learned potential only chooses the next point. Each energy is then a single point from a fresh start, with its total moment held at a whole number. Where a closed shell on a slab had orbitals that polarise easily, or a narrow gap, a start with opposed moments was tried too, and a triplet if that won, if the gap was narrow or, in r²SCAN+rVV10, if one atom had filled and empty levels close together. A molecule with a small gap was tried at other total moments. Other methods began from r²SCAN+rVV10's moments, and on a slab kept an open shell's total. The lowest state is given, and that search can miss a lower one. The values in HSE06-D3(BJ), rev-vdW-DF2 and RPBE are such single points on r²SCAN+rVV10's structures, and not those methods' own minima or saddles. RPBE has no dispersion term, so can put a state that dispersion binds, as it does a large adsorbed molecule, far too high. Short launches in RPBE start each run, seed its spins, and print the charges of r²SCAN+rVV10's orbitals, which they then hold still. Their energies and forces, of which VASP can warn, aren't used.", "search": "Paths were searched with the potential PET-MAD (PET-MAD-S 1.6, learned from r²SCAN without spin), with D3(BJ) added. From 2 choices of reacting atoms it relaxed 220 poses with the bonds half made, tried to climb from 42 of them to saddles, and drove the bonds from 20 other starts, and found 20 paths, repeats included. A second learned potential made 132 further searches for saddles and relaxed 200 poses of the adsorbed gas. 5 of the lowest paths were then tried in DFT. The record gives one that runs downhill from the gas if there is one, and otherwise the lowest, preferring those without side reactions. Each saddle has a negative curvature in DFT, and was followed down on both sides. A lower path, or another reaction altogether, may exist. Any barrier between the gas and the path's start wasn't searched for in DFT.", "clusters": "A value “on a cluster” is the slab's in HSE06-D3(BJ), plus the named method's less HSE06-D3(BJ)'s on C8H34N4Si4Zr, which is cut from each structure around the reacting atoms, with H on its 8 cut bonds. A gas is its own cluster. Those runs are PySCF's, all-electron and scalar-relativistic (X2C), with density fitting and no counterpoise correction. The functionals are in x2c-TZVPPall with added diffuse functions, and the VV10 and rVV10 terms are evaluated on densities that were converged without them. Whatever the cluster leaves out, such as most of a molecule's binding by dispersion, stays the hybrid's. As a test of the cut, the change from r²SCAN+rVV10 to HSE06-D3(BJ) in the barrier differs by 0.05 eV between cluster and slab, or 8% of that value. In six other cases, ωB97M-V's values on a cluster lay a mean 0.07 eV (6%) from its values on the whole slab in our DFT code, mostly binding more, and 0.19 eV (25%) for one adsorption.", "zero_point_terms": "They are harmonic, from the vibrations of 19 atoms at and around the reacting bonds, with all the others held. Each is for r²SCAN+rVV10's own states, and needn't suit a method whose value is between others. None is given for a value whose free molecule isn't wholly among those atoms. DFT's are from central differences of 0.03 Å, which soften the turning of an X–H, so that a free H₂'s or HF's reads up to about 200i cm⁻¹. "}, "known_errors": ["This sort of step hasn't been checked against measurements. Where 17 of our saddles' energies from the gas were set against experiments, mostly for small molecules on silicon and metals, r²SCAN+rVV10 was off by 0.38 eV on average (70% of their mean size), and too low in 16. On the same structures the error was 0.30 eV (55%) in rev-vdW-DF2, 0.28 eV (51%) in RPBE. These checks, and any counts of repeated searches, are from calculations in our DFT code, another code. On our DFT code's structures for 81 cases, VASP's barriers and energies differed from that code's by a mean 0.016 eV in r²SCAN+rVV10 (1.4% of their mean size), by 0.009 eV or less in HSE06-D3(BJ) and RPBE (under 1%), and by 0.031 eV in rev-vdW-DF2 (3%). In the 38 quickest of 64 cases that were repeated whole, r²SCAN+rVV10's values differed by a median 0.013 eV (1%). But three of those searches ended with another path or site, and had values up to fourfold, or 1.5 eV, apart.", "In 97 random steps of this kind, searched with one potential, a second search with twice the tries found a path more than 0.1 eV lower, or one with no barrier, in 16, where barriers averaged 0.9 eV. Three slower ones hadn't ended, and neither search can find a mechanism that wasn't among its routes.", "In our DFT code, a finer k-mesh moved barriers and reaction energies by under 0.01 eV on average (under 1%), and by 0.17 eV at most.", "Energies are electronic ones, extrapolated to no smearing, with no zero-point, thermal or entropy terms and no spin–orbit coupling. They hold for this slab and coverage, and the slab's size wasn't varied for this case."], "reacting_bonds": {"site_and_mechanism": "at a SiH bonded to three Si", "bonds_to_form": ["Si55–N92", "Zr81–H79"], "bonds_to_break": ["Si55–H79"], "bonds_free_to_break_or_stay": ["Zr81–N92"]}, "outcome": "Two saddles were found on the path. The path's largest rise is from the adsorbed complex to the products apart.", "values": [{"quantity": "barrier", "definition": "The energy of saddle 1 less that of the adsorbed complex. It's the path's largest rise from a minimum to a later saddle. The path itself starts 0.05 eV above the latter, and no barrier between those two was calculated. In RPBE, another of the path's saddles or minima gives a larger value, which is the one given.", "eV": {"r²SCAN+rVV10": 0.65, "HSE06-D3(BJ)": 0.68, "rev-vdW-DF2": 0.64, "RPBE": 1.35, "ωB97M-V on a cluster": 0.66}, "agreement": "The slab's 3 methods with dispersion span 0.04 eV, or 6% of r²SCAN+rVV10's value.", "zero_point_term_to_add_eV": {"r²SCAN+rVV10": 0.0}}, {"quantity": "saddle's energy from the gas", "definition": "The energy of saddle 1 less that of the reactants apart. It's negative where the saddle lies below the gas's level. In RPBE, another of the path's saddles or minima gives a larger value, which is the one given.", "eV": {"r²SCAN+rVV10": -0.04, "HSE06-D3(BJ)": -0.14, "rev-vdW-DF2": -0.05, "RPBE": 1.83, "ωB97M-V on a cluster": -0.11}, "agreement": "The slab's 3 methods with dispersion agree on the sign, and span 0.10 eV. RPBE, without dispersion, has the opposite sign to r²SCAN+rVV10."}, {"quantity": "reverse barrier", "definition": "The energy of saddle 1 less that of the path's end. It's the largest such rise on the way back from the path's end. In RPBE, another of the path's saddles or minima gives a larger value, which is the one given.", "eV": {"r²SCAN+rVV10": 0.58, "HSE06-D3(BJ)": 0.67, "rev-vdW-DF2": 0.54, "RPBE": 0.22, "ωB97M-V on a cluster": 0.78}, "agreement": "The slab's 3 methods with dispersion span 0.13 eV, or 22% of r²SCAN+rVV10's value.", "zero_point_term_to_add_eV": {"r²SCAN+rVV10": -0.02}}, {"quantity": "largest rise", "definition": "Each method's own largest rise from one state to a later one, between the reactants and the products, among the states that it calculated. In r²SCAN+rVV10 it's from the adsorbed complex to the products apart.", "eV": {"r²SCAN+rVV10": 1.12, "HSE06-D3(BJ)": 1.18, "rev-vdW-DF2": 1.08, "RPBE": 1.83, "ωB97M-V on a cluster": 1.2}, "agreement": "The slab's 3 methods with dispersion span 0.10 eV, or 9% of r²SCAN+rVV10's value."}, {"quantity": "adsorption energy", "definition": "The energy of the adsorbed complex less that of the reactants apart. It's negative where the gas binds, before it reacts. Only places near the reacting sites were searched.", "eV": {"r²SCAN+rVV10": -0.7, "HSE06-D3(BJ)": -0.82, "rev-vdW-DF2": -0.69, "RPBE": 0.48, "ωB97M-V on a cluster": -0.78}, "agreement": "The slab's 3 methods with dispersion agree on the sign, and span 0.13 eV, or 19% of r²SCAN+rVV10's value. RPBE, without dispersion, has the opposite sign to r²SCAN+rVV10."}, {"quantity": "reaction energy", "definition": "The energy of the products apart less that of the reactants apart. It's negative where the step releases energy. The surface after was relaxed from this path's end, and may not be in its lowest form.", "eV": {"r²SCAN+rVV10": 0.42, "HSE06-D3(BJ)": 0.36, "rev-vdW-DF2": 0.4, "RPBE": 0.73, "ωB97M-V on a cluster": 0.3}, "agreement": "The slab's 3 methods with dispersion agree on the sign, and span 0.06 eV, or 14% of r²SCAN+rVV10's value. RPBE, without dispersion, has the same sign as r²SCAN+rVV10."}, {"quantity": "reaction energy before anything leaves", "definition": "The energy of the path's end less that of the reactants apart.", "eV": {"r²SCAN+rVV10": -0.62, "HSE06-D3(BJ)": -0.8, "rev-vdW-DF2": -0.59, "RPBE": 1.61, "ωB97M-V on a cluster": -0.9}, "agreement": "The slab's 3 methods with dispersion agree on the sign, and span 0.21 eV, or 34% of r²SCAN+rVV10's value. RPBE, without dispersion, has the opposite sign to r²SCAN+rVV10."}, {"quantity": "desorption energy of what leaves", "definition": "The energy of the products apart less that of the path's end. It includes the surface's relaxation afterwards, and no barrier to it was searched for.", "eV": {"r²SCAN+rVV10": 1.04, "HSE06-D3(BJ)": 1.17, "rev-vdW-DF2": 0.99, "RPBE": -0.89, "ωB97M-V on a cluster": 1.2}, "agreement": "The slab's 3 methods with dispersion agree on the sign, and span 0.18 eV, or 17% of r²SCAN+rVV10's value. RPBE, without dispersion, has the opposite sign to r²SCAN+rVV10."}], "rate_constants": {"about": "log₁₀ of rates in s⁻¹ over one saddle at one site, by harmonic transition-state theory. Each takes its method's energies, and r²SCAN+rVV10's quantum vibrations of the atoms that the zero-point terms cover, with those under 50 cm⁻¹ raised to that. The spread is that of the methods with dispersion. It isn't the whole error, since tunnelling, other paths, anharmonic motion and the other atoms' entropy are left out. None is given where a barrier is too low for the theory, or from a molecule that the method binds by under 3kT. They haven't been checked against measurements, and aren't rates of growth or etching.", "tables": [{"of": "From the adsorbed complex over saddle 1. The molecule can desorb instead, so this doesn't rank gases by how readily they react. The products lie above this saddle, so the whole step can be far slower.", "rates": [{"celsius": 100, "log10_per_second": {"r²SCAN+rVV10": 3.4, "HSE06-D3(BJ)": 3.0, "rev-vdW-DF2": 3.6, "RPBE": null, "ωB97M-V on a cluster": 3.3}, "spread_in_decades": 0.6}, {"celsius": 200, "log10_per_second": {"r²SCAN+rVV10": 5.3, "HSE06-D3(BJ)": 5.0, "rev-vdW-DF2": 5.4, "RPBE": null, "ωB97M-V on a cluster": 5.2}, "spread_in_decades": 0.4}, {"celsius": 300, "log10_per_second": {"r²SCAN+rVV10": 6.5, "HSE06-D3(BJ)": 6.3, "rev-vdW-DF2": 6.6, "RPBE": null, "ωB97M-V on a cluster": 6.4}, "spread_in_decades": 0.3}, {"celsius": 400, "log10_per_second": {"r²SCAN+rVV10": 7.3, "HSE06-D3(BJ)": 7.2, "rev-vdW-DF2": 7.5, "RPBE": null, "ωB97M-V on a cluster": 7.3}, "spread_in_decades": 0.3}]}, {"of": "Backwards from the path's end over saddle 1. The molecule can desorb instead, so this doesn't rank gases by how readily they react.", "rates": [{"celsius": 100, "log10_per_second": {"r²SCAN+rVV10": 5.5, "HSE06-D3(BJ)": 4.3, "rev-vdW-DF2": 6.0, "RPBE": null, "ωB97M-V on a cluster": 2.7}, "spread_in_decades": 3.3}, {"celsius": 200, "log10_per_second": {"r²SCAN+rVV10": 7.2, "HSE06-D3(BJ)": 6.2, "rev-vdW-DF2": 7.5, "RPBE": null, "ωB97M-V on a cluster": 5.0}, "spread_in_decades": 2.5}, {"celsius": 300, "log10_per_second": {"r²SCAN+rVV10": 8.3, "HSE06-D3(BJ)": 7.5, "rev-vdW-DF2": 8.6, "RPBE": null, "ωB97M-V on a cluster": 6.5}, "spread_in_decades": 2.1}, {"celsius": 400, "log10_per_second": {"r²SCAN+rVV10": 9.0, "HSE06-D3(BJ)": 8.4, "rev-vdW-DF2": 9.3, "RPBE": null, "ωB97M-V on a cluster": 7.5}, "spread_in_decades": 1.8}]}]}, "notes": ["Where two minima follow each other on the path, the saddle between them wasn't located. They can differ in conformation or in bonding.", "A separate search over sites and conformers found no product of this equation alone that lies more than 0.05 eV below this path's.", "HSE06-D3(BJ)'s exact exchange is on VASP's coarser grid (PRECFOCK = Fast). "], "states": {"about": "All of these are r²SCAN+rVV10's, unless a key names another method. An atom's number is its place in the cell, and a bonded neighbour is any atom within about 1.3 times the sum of the covalent radii, which at a saddle can be a mere contact. Energies count from the surface before the step, with any arriving gas far away. An imaginary wavenumber is from DFT's curvature along a direction that the optimiser's model gave, so its size is roughly a lower limit. Stiff vibrations are the harmonic ones above 1300 cm⁻¹, of the atoms around the reacting bonds alone. A slab's gap and edges are those of the whole thin slab at its k-points, surface states and underside included, so they aren't the material's own. Those points omit Γ, so they can overstate even the slab's gap, and serve only to compare states. Where a molecule has no bound empty level, its LUMO is a state of its box. The dipole is the whole cell's, and is positive where its positive end is on top. Bader's charges are left out where their basins were doubtful, and on a slab with covalent bonds between like atoms, where their signs can mislead. Hirshfeld's are on another scale, and are usually several times smaller. ", "in_order": [{"state": "the surface before the step", "is": "a minimum", "lengths_Å": {"Si55–H79": 1.49}, "stiff_vibrations_per_cm": [2152, 2159], "bonded_neighbours_Å": {"Si55": "H79 1.49, Si47 2.35, Si42 2.36, Si54 2.41", "H79": "Si55 1.49"}, "hirshfeld_charges_e": {"Si55": 0.07, "H79": -0.07}, "gap_eV": {"r²SCAN+rVV10": 1.69, "HSE06-D3(BJ)": 2.12}, "band_edges_from_the_vacuum_eV": {"r²SCAN+rVV10": {"highest_filled": -5.26, "lowest_empty": -3.56}, "HSE06-D3(BJ)": {"highest_filled": -5.5, "lowest_empty": -3.38}}, "dipole_e_Å": 0.04}, {"state": "the arriving gas", "is": "a molecule of ZrC₈H₂₄N₄", "lengths_Å": {"Zr81–N92": 2.06}, "bonded_neighbours_Å": {"Zr81": "N101 2.06, N83 2.06, N110 2.06, N92 2.06", "N92": "C91 1.44, C93 1.45, Zr81 2.06"}, "hirshfeld_charges_e": {"N92": -0.27}, "homo_lumo_gap_eV": {"r²SCAN+rVV10": 4.11, "HSE06-D3(BJ)": 4.74}}, {"state": "the adsorbed complex", "is": "a minimum off the path, the lowest that was found with the gas whole, which may lie at another site", "energy_eV": -0.7, "lengths_Å": {"Zr81–N92": 2.06, "Zr81–H79": 3.28, "N92–H79": 2.56}, "bonded_neighbours_Å": {"H79": "Si55 1.49", "Zr81": "N83 2.05, N110 2.06, N92 2.06, N101 2.08", "N92": "C91 1.44, C93 1.45, Zr81 2.06"}, "hirshfeld_charges_e": {"H79": -0.06, "N92": -0.26}, "gap_eV": {"r²SCAN+rVV10": 1.33, "HSE06-D3(BJ)": 2.07}, "dipole_e_Å": 0.17}, {"state": "the path's start", "is": "a minimum", "energy_eV": -0.65, "lengths_Å": {"Si55–N92": 3.96, "Zr81–H79": 3.32, "Si55–H79": 1.49, "Zr81–N92": 2.07}}, {"state": "saddle 1", "is": "a saddle", "energy_eV": -0.04, "lengths_Å": {"Si55–N92": 2.51, "Zr81–H79": 2.27, "Si55–H79": 1.52, "Zr81–N92": 2.18}, "angles_deg": {"H79–Si55–N92": 67, "Zr81–N92–Si55": 91, "Si55–H79–Zr81": 123, "N92–Zr81–H79": 64}, "bonded_neighbours_Å": {"Si55": "H79 1.52, Si47 2.39, Si54 2.41, Si42 2.42, Zr81 3.35", "H79": "Si55 1.52, Zr81 2.27", "Zr81": "N110 2.05, N101 2.06, N83 2.07, N92 2.18, H79 2.27, C93 2.75, Si55 3.35", "N92": "C91 1.46, C93 1.46, Zr81 2.18"}, "hirshfeld_charges_e": {"Si55": 0.1, "H79": -0.1, "N92": -0.23}, "gap_eV": {"r²SCAN+rVV10": 1.56, "HSE06-D3(BJ)": 2.02}, "dipole_e_Å": 0.44}, {"state": "intermediate 1", "is": "a minimum", "energy_eV": -0.19, "lengths_Å": {"Si55–N92": 1.96, "Zr81–H79": 2.12, "Si55–H79": 1.6, "Zr81–N92": 2.28}}, {"state": "intermediate 2", "is": "a minimum", "energy_eV": -0.44, "lengths_Å": {"Si55–N92": 1.86, "Zr81–H79": 2.1, "Si55–H79": 1.75, "Zr81–N92": 2.34}}, {"state": "saddle 2", "is": "a saddle", "energy_eV": -0.33, "lengths_Å": {"Si55–N92": 1.82, "Zr81–H79": 2.01, "Si55–H79": 2.1, "Zr81–N92": 2.48}, "angles_deg": {"H79–Si55–N92": 76, "Zr81–N92–Si55": 104, "Si55–H79–Zr81": 112, "N92–Zr81–H79": 65}, "bonded_neighbours_Å": {"Si55": "N92 1.82, Si42 2.37, Si54 2.38, Si47 2.46", "H79": "Zr81 2.01", "Zr81": "H79 2.01, N110 2.04, N101 2.07, N83 2.08, N92 2.48", "N92": "C93 1.47, C91 1.48, Si55 1.82, Zr81 2.48"}, "hirshfeld_charges_e": {"Si55": 0.13, "H79": -0.18, "N92": -0.17}, "gap_eV": {"r²SCAN+rVV10": 1.43, "HSE06-D3(BJ)": 2.07}, "dipole_e_Å": 0.44}, {"state": "the path's end", "is": "a minimum", "energy_eV": -0.62, "lengths_Å": {"Si55–N92": 1.8, "Zr81–H79": 1.94, "Si55–H79": 2.65, "Zr81–N92": 2.7}, "bonded_neighbours_Å": {"Si55": "N92 1.80, Si42 2.36, Si54 2.39, Si47 2.39", "H79": "Zr81 1.94", "Zr81": "H79 1.94, N83 2.05, N110 2.05, N101 2.08, N92 2.70, C109 2.88", "N92": "C93 1.47, C91 1.48, Si55 1.80, Zr81 2.70"}, "hirshfeld_charges_e": {"Si55": 0.15, "H79": -0.2, "N92": -0.17}, "gap_eV": {"r²SCAN+rVV10": 1.48, "HSE06-D3(BJ)": 2.12}, "dipole_e_Å": 0.43}, {"state": "the surface after the step", "is": "a minimum", "lengths_Å": {"Si55–N92": 1.73}, "bonded_neighbours_Å": {"Si55": "N92 1.73, Si42 2.36, Si47 2.38, Si54 2.41", "N92": "C93 1.45, C91 1.45, Si55 1.73"}, "hirshfeld_charges_e": {"Si55": 0.15, "N92": -0.17}, "gap_eV": {"r²SCAN+rVV10": 1.6, "HSE06-D3(BJ)": 2.05}, "band_edges_from_the_vacuum_eV": {"r²SCAN+rVV10": {"highest_filled": -4.88, "lowest_empty": -3.29}, "HSE06-D3(BJ)": {"highest_filled": -5.17, "lowest_empty": -3.12}}, "dipole_e_Å": 0.23}, {"state": "the leaving gas", "is": "a molecule of ZrC₆H₁₉N₃", "lengths_Å": {"Zr81–H79": 1.91}, "stiff_vibrations_per_cm": [1545], "bonded_neighbours_Å": {"H79": "Zr81 1.91", "Zr81": "H79 1.91, N83 2.03, N110 2.03, N101 2.03, C102 2.89, C82 2.89, C111 2.89"}, "hirshfeld_charges_e": {"H79": -0.29}, "homo_lumo_gap_eV": {"r²SCAN+rVV10": 4.33, "HSE06-D3(BJ)": 5.18}}]}, "structures": {"about": "Positions in Å of the reacting groups and the atoms that hold them, with the vacuum along +z. The slab is periodic in its plane, so two bonded atoms may be printed a cell apart. The minima and saddles are r²SCAN+rVV10's.", "the path's start": "Si42 6.87 9.43 13.73; Si47 9.58 12.15 13.73; Si54 10.36 8.65 14.94; Si55 8.66 10.35 14.95; H79 8.29 10.70 16.35; Zr81 7.54 9.98 19.51; C82 7.29 9.92 22.67; N83 6.91 10.52 21.41; C84 6.01 11.63 21.60; H85 7.80 10.63 23.33; H86 6.40 9.55 23.22; H87 7.95 9.06 22.51; H88 5.10 11.33 22.14; H89 5.70 12.05 20.64; H90 6.47 12.45 22.18; C91 10.28 11.06 18.33; N92 8.93 11.33 18.78; C93 8.60 12.73 18.70; H94 11.03 11.63 18.91; H95 10.51 9.99 18.43; H96 10.42 11.33 17.27; H97 7.59 12.92 19.09; H98 8.62 13.10 17.66; H99 9.30 13.36 19.28; C100 9.58 8.06 20.36; N101 8.38 8.12 19.55; C102 8.05 6.84 18.96; H103 9.81 9.05 20.79; H104 10.46 7.76 19.78; H105 9.48 7.36 21.21; H106 7.15 6.94 18.34; H107 8.86 6.47 18.31; H108 7.86 6.07 19.72; C109 4.72 9.36 18.79; N110 5.86 10.12 18.33; C111 5.51 11.07 17.31; H112 5.01 8.67 19.60; H113 3.92 10.01 19.19; H114 4.28 8.75 17.99; H115 6.37 11.69 17.04; H116 5.15 10.57 16.38; H117 4.69 11.74 17.63", "saddle 1": "Si42 6.96 9.45 13.69; Si47 9.55 12.17 13.84; Si54 10.36 8.62 14.98; Si55 8.68 10.35 15.13; H79 7.64 10.38 16.23; Zr81 8.13 9.96 18.41; C82 9.43 10.29 21.25; N83 8.46 10.77 20.28; C84 7.69 11.87 20.82; H85 10.13 11.08 21.55; H86 8.94 9.93 22.17; H87 10.01 9.46 20.84; H88 7.17 11.58 21.75; H89 6.93 12.20 20.11; H90 8.32 12.74 21.07; C91 10.94 11.11 17.89; N92 9.59 11.16 17.32; C93 8.92 12.44 17.53; H94 10.92 11.15 18.99; H95 11.43 10.19 17.58; H96 11.56 11.94 17.55; H97 7.83 12.31 17.66; H98 9.02 13.12 16.67; H99 9.29 12.96 18.42; C100 9.95 7.51 18.91; N101 8.60 7.97 18.67; C102 7.63 6.92 18.91; H103 10.68 8.31 18.77; H104 10.23 6.69 18.22; H105 10.06 7.13 19.94; H106 6.63 7.23 18.63; H107 7.87 6.01 18.33; H108 7.62 6.62 19.98; C109 5.41 9.57 19.42; N110 6.09 10.15 18.27; C111 5.15 10.74 17.36; H112 6.13 9.14 20.13; H113 4.83 10.33 19.97; H114 4.72 8.77 19.12; H115 5.65 11.15 16.47; H116 4.42 9.99 17.00; H117 4.57 11.55 17.82", "saddle 2": "Si42 6.87 9.43 13.79; Si47 9.52 12.09 13.79; Si54 10.44 8.60 14.94; Si55 8.68 10.19 15.11; H79 8.22 8.49 16.25; Zr81 7.42 8.95 18.03; C82 9.57 9.29 20.29; N83 8.34 9.76 19.71; C84 7.85 10.92 20.41; H85 10.35 10.07 20.28; H86 9.44 8.98 21.34; H87 9.97 8.42 19.75; H88 7.68 10.71 21.48; H89 6.91 11.28 19.98; H90 8.58 11.76 20.38; C91 9.71 11.10 17.44; N92 8.41 10.85 16.78; C93 7.59 12.08 16.80; H94 9.54 11.55 18.42; H95 10.25 10.16 17.59; H96 10.34 11.77 16.85; H97 6.67 11.92 16.25; H98 8.12 12.93 16.35; H99 7.34 12.34 17.83; C100 8.86 6.26 18.64; N101 7.60 6.96 18.53; C102 6.50 6.14 18.97; H103 9.67 6.82 18.16; H104 8.82 5.27 18.16; H105 9.14 6.09 19.70; H106 5.55 6.68 18.88; H107 6.41 5.22 18.36; H108 6.61 5.82 20.02; C109 4.96 9.34 19.65; N110 5.50 9.58 18.32; C111 4.52 10.13 17.43; H112 5.74 8.93 20.31; H113 4.59 10.27 20.11; H114 4.13 8.62 19.62; H115 4.93 10.29 16.42; H116 3.65 9.47 17.31; H117 4.15 11.11 17.79", "the path's end": "Si42 6.89 9.43 13.73; Si47 9.55 12.14 13.77; Si54 10.40 8.62 14.94; Si55 8.68 10.28 15.01; H79 8.17 8.04 16.32; Zr81 7.38 8.54 18.02; C82 10.08 7.97 19.10; N83 8.90 8.75 19.39; C84 9.04 9.52 20.60; H85 10.96 8.60 18.93; H86 10.33 7.27 19.92; H87 9.94 7.37 18.19; H88 9.20 8.87 21.48; H89 8.15 10.12 20.78; H90 9.90 10.20 20.54; C91 9.35 11.18 17.50; N92 8.20 10.73 16.68; C93 7.21 11.82 16.66; H94 9.01 11.36 18.53; H95 10.12 10.41 17.53; H96 9.77 12.11 17.11; H97 6.38 11.57 16.00; H98 7.66 12.76 16.29; H99 6.82 11.99 17.67; C100 7.46 5.57 19.05; N101 6.67 6.65 18.52; C102 5.31 6.20 18.32; H103 8.50 5.86 19.19; H104 7.46 4.69 18.38; H105 7.07 5.22 20.03; H106 4.65 7.04 18.05; H107 5.24 5.45 17.51; H108 4.90 5.73 19.23; C109 5.39 9.46 19.88; N110 5.69 9.61 18.47; C111 4.58 10.19 17.75; H112 6.20 8.91 20.39; H113 5.29 10.43 20.39; H114 4.46 8.89 20.05; H115 4.79 10.21 16.68; H116 3.66 9.61 17.90; H117 4.37 11.22 18.07"}, "run_times": ["search for the step's paths with the learned potential PET-MAD and D3(BJ) (117 atoms): 4,243 s on 16 vCPUs (AMD EPYC).", "first guesses at the step's saddles with the learned potential PET-MAD and D3(BJ) (117 atoms): 552 s on 16 vCPUs (AMD EPYC).", "searches for saddles and their ends with a learned potential, and not DFT, 3 runs (117 atoms): 9 to 343 s each on one shared H100.", "relaxations with a learned potential, and not DFT, 2 runs (88 to 117 atoms): 22 to 26 s each on one shared H100.", "checks of the proposed structures with the learned potential PET-MAD and D3(BJ), 2 runs (117 atoms): 206 to 1,376 s each on 8 vCPUs (AMD EPYC).", "search for the lowest product with the learned potential PET-MAD and D3(BJ) (117 atoms): 666 s on 16 vCPUs (AMD EPYC).", "single points of a molecule or a capped cluster in HSE06-D3(BJ), ωB97M-V, r²SCAN+rVV10, in a triple-zeta basis, in PySCF, 3 runs (14 to 29 atoms): 55 to 272 s each on 8 vCPUs (AMD EPYC, Intel Xeon).", "single points of a molecule or a capped cluster in HSE06-D3(BJ), ωB97M-V, r²SCAN+rVV10, in a triple-zeta basis, in PySCF (37 atoms): 373 s on 16 vCPUs (AMD EPYC).", "single points of a molecule or a capped cluster in HSE06-D3(BJ), ωB97M-V, r²SCAN+rVV10, in a triple-zeta basis, in PySCF, in which at least one calculation stopped for want of memory, 4 runs (51 atoms): 292 to 343 s each on 16 vCPUs (AMD EPYC, Intel Xeon).", "single points of a molecule or a capped cluster in HSE06-D3(BJ), ωB97M-V, r²SCAN+rVV10, in a triple-zeta basis, in PySCF, 4 runs (51 atoms): 510 to 644 s each on 32 vCPUs (AMD EPYC, Intel Xeon)."]}